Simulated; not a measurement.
{"material": "Lu on InGaAs₂(001)", "family": "semiconductors under one contact", "design": {"semiconductor": "InGaAs2", "face": "(001)", "contact": "Lu"}, "name": "Lu on InGaAs₂(001)", "semiconductor": "InGaAs2", "semiconductor_face": "(001)", "contact": "Lu", "contact_structure": "hcp", "contact_space_group": "P6_3/mmc", "spin": "none, so any magnetic order is left out", "terminating_element": null, "segregated_element": null, "method": "Periodic cells of alternating semiconductor and contact, each with two interfaces and its own orientation of the contact, which takes the strain. The learned potential PET-MAD chose each cell's endings and arrangement. Our DFT code then relaxed all but the semiconductor's middle in r²SCAN (PAW, 480 eV). A barrier joins r²SCAN's Fermi level to the bulk's HSE06 band edges through the electrostatic potential in that middle, with spin–orbit coupling in the valence edge. It and the interface energy are means of the cell's two interfaces. The interface energy is against the bulk semiconductor and the strained contact, whose strain energy is the learned potential's, at the chemical potentials given, which are in the middle of any range that is left free, and against the pure element for any added atoms. That with no reservoir has each cell at the potentials that favour it least, of those that the two crystals allow with the difference between the two mixed elements held as given. A relaxation has settled once its forces are under 0.12 eV/Å and the next step promises under 0.03 eV, or once they are under 0.35 eV/Å and two steps have gained under 0.03 eV.", "check_against_measurements": {"summary": "The calculated electron barriers were compared with 84 published values, for cleanly laid metals and a few silicides on 16 semiconductors, and their difference between two semiconductors under one contact was 0.42 eV off (root mean square), or 0.38 eV without two partly finished cases. Diamond, SiC, GaN and ZnO were then set aside, as their barriers had been 0.6 to 1.2 eV off in separate checks of changing the contact, and on the other eleven it was 0.30 eV off, against 0.58 eV for predicting none, with barriers that were 0.16 eV too low on average, and nearly 0.4 eV on ZnS, ZnTe and CdTe. The difference between two contacts on one III–V crystal was worse than predicting none, and so was that between two nitrides or other such compounds on Si or Ge. On Ge, counting a later comparison, six of the seven contacts that were calculated under 0.35 eV measure 0.49 to 0.60. The ordered alloys, InAs, GaSb, AlSb, AlP, BP, BAs, BeTe, CdSe, the polar faces of CdS, compound contacts on any of these but Si and Ge, hole barriers, interface energies and the effect of changing the face are unchecked.", "properties": {"electron barrier": {"bar": "missed, with an error in a change of 0.42 eV, against a bar of 0.40 and 1.50 for predicting no change, once two partly finished cases are counted", "least_change_taken_as_resolved": "0.45 eV"}}, "failed": {"a barrier's change between two contacts on one III–V crystal": "an error in a change of 0.22 eV, against a bar of 0.40 and 0.17 for predicting no change", "a barrier's change between two nitrides or other such compounds on Si or Ge": "an error in a change of 0.36 eV, against a bar of 0.40 and 0.26 for predicting no change"}}, "known_limit": "Where our DFT code holds a lanthanide's 4f shell in the core, it uses pslibrary's PAW files with an added f projector. That projector was set by agreement with VASP, so a repeat in VASP isn't wholly independent.", "notes": ["arsenic's chemical potential is against its layers as r²SCAN relaxed them, which lie much further apart than in grey arsenic", "the 4f electrons of Lu are held in the core, as for a trivalent atom", "every interface is clean and at 0 K; the search lets the outer 3 to 4 Å of each crystal mix, which for a reactive metal can take up most or all of the contact, as that may be only 11 Å thick", "the search is short and can miss the lowest arrangement, and the barriers have no image lowering or band bending", "the k-mesh is shifted to leave out the zone's centre, so states at a band's very edge aren't sampled; a negative barrier means that the Fermi level lies in the band, and its size is rough", "VASP supplied the band edges' small steps from the k-mesh to the true extrema, and the spin–orbit shift", "the two mixed elements' chemical potentials differ as the energies of formation of InAs and GaAs do, or as nearly as the contact allows", "InGaAs₂ is an ordered crystal, which stands for the alloy with equal parts"], "caution": "Some of these results are doubtful; see the notes after them.", "electron_barrier_eV": -0.47, "hole_barrier_eV": 0.99, "hse06_band_gap_eV": 0.52, "interface_energy_J_per_m2": null, "interface_energy_with_no_reservoir_J_per_m2": null, "values_are": "means over the cells", "cells_without_a_result": 0, "barrier_standard_error_eV": 0.14, "barrier_standard_error_is": "from the 0.14 eV by which such a contact's cells usually scatter", "chemical_potentials_against_the_elements_eV": {"In": -0.36, "Ga": -0.49, "As": -0.36, "Lu": 0.0}, "cells": [{"contact_face": "(0001)", "contact_strains_percent": [0.2, -3.6], "area_angstrom2": 51.8, "formula": "As29Ga12In13Lu30", "electron_barrier_eV": -0.47, "hole_barrier_eV": 0.99, "interface_energy_J_per_m2": null, "rough_electron_barriers_at_the_semiconductors_upper_and_lower_faces_from_the_field_in_its_middle_eV": [-0.54, -0.4], "k_mesh": [6, 4, 1], "largest_force_eV_per_angstrom": 0.097, "relaxation_settled": true, "thickest_mixed_layer_angstrom": 8.1, "contact_atoms": 30, "contact_atoms_over_3.6_angstrom_from_the_semiconductors": 5, "structure_from_the_learned_potential": {"lattice_angstrom": [[4.154, 4.154, 0.0], [-8.308, 4.154, 0.0], [3.337, -0.562, 41.314]], "species": ["As", "As", "In", "Lu", "Lu", "Lu", "As", "Lu", "As", "Lu", "Lu", "In", "Lu", "As", "In", "In", "Lu", "As", "As", "Lu", "Ga", "Ga", "Ga", "As", "As", "As", "In", "In", "In", "As", "As", "As", "Ga", "Ga", "Ga", "As", "As", "As", "In", "In", "In", "As", "As", "As", "Ga", "Ga", "Ga", "As", "As", "As", "In", "In", "In", "As", "As", "As", "Lu", "Lu", "Lu", "Ga", "Ga", "As", "Ga", "Lu", "Lu", "Lu", "As", "As", "As", "Lu", "Lu", "Lu", "Lu", "Lu", "Lu", "Lu", "Lu", "Lu", "Lu", "Lu", "Lu", "Lu", "Lu", "Lu"], "cartesian_positions_angstrom": [[-7.9, 4.877, -16.405], [-3.684, 0.735, -16.552], [-3.833, 4.815, -16.647], [-1.586, 2.76, -16.155], [2.412, 2.809, -15.998], [-5.904, 2.785, -15.917], [-5.956, 6.9, -13.275], [-8.121, 4.913, -13.361], [-1.703, 2.873, -13.523], [-3.659, 0.738, -13.7], [-3.724, 4.917, -13.589], [-5.825, 2.845, -12.672], [-6.662, 7.166, -10.574], [-0.564, 1.024, -10.703], [-3.861, 3.872, -10.644], [-1.109, 4.457, -11.087], [-6.969, 3.391, -9.739], [-4.9, 5.802, -8.946], [-4.538, 2.1, -8.657], [-1.749, 2.084, -8.463], [-4.216, 4.138, -7.23], [0.138, 0.218, -7.309], [0.317, 3.864, -7.656], [-6.216, 4.133, -5.835], [2.165, 4.208, -5.981], [-1.971, 4.11, -6.104], [-2.077, 6.231, -4.323], [2.077, 2.077, -4.323], [-2.077, 2.077, -4.323], [0.0, 6.231, -2.726], [-4.154, 6.231, -2.726], [0.0, 2.077, -2.726], [-4.154, 4.154, -1.363], [0.0, 0.0, -1.363], [0.0, 4.154, -1.363], [-6.231, 4.154, 0.0], [2.077, 4.154, 0.0], [-2.077, 4.154, 0.0], [-2.077, 6.231, 1.597], [2.077, 2.077, 1.597], [-2.077, 2.077, 1.597], [0.0, 6.231, 3.195], [-4.154, 6.231, 3.195], [0.0, 2.077, 3.195], [-4.154, 4.154, 4.557], [0.0, 0.0, 4.557], [0.0, 4.154, 4.557], [-6.226, 4.121, 5.958], [2.079, 4.144, 5.942], [-2.087, 4.18, 5.948], [-2.305, 2.084, 7.478], [-6.052, 6.212, 7.502], [-2.092, 6.225, 7.599], [-0.03, 2.089, 9.077], [-4.141, 2.089, 9.473], [-4.202, 6.204, 9.497], [-2.034, 4.222, 10.362], [2.07, 4.144, 10.349], [-6.312, 4.063, 10.4], [0.014, 2.077, 11.545], [-2.492, 2.094, 12.269], [-1.734, 6.225, 12.332], [-5.817, 6.202, 12.292], [-0.133, 4.14, 13.625], [4.022, 4.195, 13.653], [-4.306, 4.118, 13.712], [-2.186, 2.173, 14.761], [1.768, 1.985, 14.759], [-2.646, 6.29, 14.901], [-2.615, 4.382, 16.854], [-0.174, 2.087, 16.812], [-6.035, 3.897, 16.857], [-5.013, 7.002, 16.904], [0.523, 5.414, 16.954], [-6.613, 5.648, 19.66], [-3.194, 6.42, 19.632], [-0.81, 3.906, 19.602], [2.573, 4.776, 19.544], [-4.145, 3.191, 19.602], [-5.085, 7.064, 22.303], [-5.986, 3.777, 22.411], [0.649, 5.373, 22.128], [-0.236, 2.102, 22.425], [-2.647, 4.512, 22.442]]}, "structure_relaxed_in_r2scan": {"lattice_angstrom": [[4.154, 4.154, 0.0], [-8.308, 4.154, 0.0], [3.313, -0.614, 41.425]], "species": ["As", "As", "In", "Lu", "Lu", "Lu", "As", "Lu", "As", "Lu", "Lu", "In", "Lu", "As", "In", "In", "Lu", "As", "As", "Lu", "Ga", "Ga", "Ga", "As", "As", "As", "In", "In", "In", "As", "As", "As", "Ga", "Ga", "Ga", "As", "As", "As", "In", "In", "In", "As", "As", "As", "Ga", "Ga", "Ga", "As", "As", "As", "In", "In", "In", "As", "As", "As", "Lu", "Lu", "Lu", "Ga", "Ga", "As", "Ga", "Lu", "Lu", "Lu", "As", "As", "As", "Lu", "Lu", "Lu", "Lu", "Lu", "Lu", "Lu", "Lu", "Lu", "Lu", "Lu", "Lu", "Lu", "Lu", "Lu"], "cartesian_positions_angstrom": [[-7.914, 4.875, -16.343], [-3.654, 0.738, -16.562], [-3.829, 4.833, -16.674], [-1.567, 2.759, -16.185], [2.399, 2.789, -16.02], [-5.908, 2.779, -16.005], [-5.994, 6.896, -13.288], [-8.139, 4.919, -13.395], [-1.729, 2.854, -13.547], [-3.703, 0.73, -13.724], [-3.699, 4.93, -13.595], [-5.829, 2.854, -12.697], [-6.648, 7.184, -10.571], [-0.51, 0.999, -10.693], [-3.846, 3.85, -10.655], [-1.11, 4.374, -11.123], [-6.943, 3.41, -9.692], [-4.856, 5.801, -8.954], [-4.509, 2.09, -8.639], [-1.7, 2.169, -8.537], [-4.237, 4.131, -7.212], [0.105, 0.201, -7.3], [0.333, 3.9, -7.616], [-6.237, 4.144, -5.818], [2.158, 4.188, -5.948], [-1.996, 4.124, -6.067], [-2.077, 6.231, -4.323], [2.077, 2.077, -4.323], [-2.077, 2.077, -4.323], [0.0, 6.231, -2.726], [-4.154, 6.231, -2.726], [0.0, 2.077, -2.726], [-4.154, 4.154, -1.363], [0.0, 0.0, -1.363], [0.0, 4.154, -1.363], [-6.231, 4.154, 0.0], [2.077, 4.154, 0.0], [-2.077, 4.154, 0.0], [-2.077, 6.231, 1.597], [2.077, 2.077, 1.597], [-2.077, 2.077, 1.597], [0.0, 6.231, 3.195], [-4.154, 6.231, 3.195], [0.0, 2.077, 3.195], [-4.154, 4.154, 4.557], [0.0, 0.0, 4.557], [0.0, 4.154, 4.557], [-6.225, 4.129, 5.95], [2.084, 4.138, 5.912], [-2.08, 4.186, 5.935], [-2.287, 2.074, 7.47], [-6.085, 6.223, 7.522], [-2.08, 6.232, 7.614], [-0.046, 2.11, 9.069], [-4.097, 2.104, 9.468], [-4.214, 6.202, 9.487], [-1.989, 4.214, 10.345], [2.083, 4.153, 10.373], [-6.277, 4.081, 10.415], [0.067, 2.055, 11.53], [-2.507, 2.126, 12.25], [-1.493, 6.223, 12.208], [-5.805, 6.194, 12.312], [-0.223, 4.132, 13.602], [3.895, 4.26, 13.67], [-4.44, 4.112, 13.759], [-2.237, 2.24, 14.738], [1.668, 1.947, 14.764], [-2.789, 6.321, 14.758], [-2.635, 4.457, 16.764], [-0.239, 2.063, 16.777], [-6.135, 3.814, 16.818], [-5.077, 6.914, 16.905], [0.613, 5.378, 16.969], [-6.569, 5.693, 19.685], [-3.115, 6.476, 19.677], [-0.772, 3.936, 19.59], [2.631, 4.817, 19.571], [-4.056, 3.225, 19.599], [-5.119, 7.09, 22.35], [-5.956, 3.73, 22.503], [0.607, 5.322, 22.12], [-0.273, 2.06, 22.446], [-2.685, 4.458, 22.479]]}}], "notes_on_the_results": {"why_null": "Values of interface_energy_J_per_m2 and interface_energy_with_no_reservoir_J_per_m2 that aren't known to be sound are left out.", "notes": ["in cell 1 the two interfaces together are rich in the semiconductor's anions, as the search could choose among a face's endings and add atoms; a real contact with fewer to draw on could have another barrier", "at electron barriers under 0.17 eV the Fermi level is inside r²SCAN's own conduction band, whose electrons may hold the barrier up", "in its cell the two crystals have mixed, so the interface isn't abrupt: the barrier there is that of the mixed layer found, and not of the contact's own crystal and face, and the interface energy includes the heat of that reaction, as far as this thin cell and short search let it go", "the search could add or remove atoms at the chemical potentials given, as if from a reservoir", "along (001) this ordered alloy is a stack of pure planes, and the search tried only three of each face's four endings, so which parent compound's layer meets the contact, and a surplus of up to a plane, may come from that limit or from only a slight preference", "the calculated gap is 0.2 to 0.4 eV narrower than the measured one"]}, "run_times": ["structure search with the learned potential PET-MAD (84 atoms): 286 s on 16 vCPUs (Intel Xeon).", "r²SCAN relaxation in our DFT code (84 atoms): 351 s on 16 vCPUs (Intel Xeon).", "r²SCAN single point in our DFT code (84 atoms): 1,087 s on 16 vCPUs (Intel Xeon)."]}